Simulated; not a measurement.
{"formula": "AlCr2Se4", "space_group": "Fd-3m", "property": "electric field gradients and quadrupole couplings", "method": {"name": "r²SCAN", "program": "dft", "known_error": "In our tests on 74 crystals, none a known magnet or with a U, 83 quadrupole couplings lay typically 10% from the measured ones, but small ones can be far off, and in four salts with nearly degenerate d orbitals Fe's Mössbauer splittings were mostly 1.6 to 3 times too large."}, "notes": ["The gradients are for atoms at rest. Vzz is the tensor's principal value of largest size. A coupling is the size of eQVzz/h, for the isotope's tabulated quadrupole moment Q (Stone, IAEA, INDC(NDS)-0833, 2021).", "The gradients are those of the magnetic state, whose order, uneven filling of the orbitals or slight distortion can give a site a gradient or an asymmetry that the structure's symmetry forbids. Where it makes a site's atoms differ, the largest is given. An NQR line leaves out the hyperfine field of that order, which would split it.", "The remaining notes are on the crystal's structure and ground state.", "Without a U, r²SCAN can turn an insulating sulfide or selenide with moments into a metal, as r²SCAN did GaV₄S₈ in our tests, though most such metals had no gap in HSE06 either.", "r²SCAN can give a metal moments that are too large, or that the real one lacks, and can choose the wrong order."], "caution": "Some of these results are doubtful; see the notes after them.", "values": {"sites": {"Al": {"Vzz_1e21_V_per_m2": 0.0}, "Cr": {"Vzz_1e21_V_per_m2": -0.23, "asymmetry": 0.0, "Vzz_axis": "along ⟨111⟩", "isotope": "53Cr", "quadrupole_coupling_size_MHz": 0.821, "highest_NQR_line_MHz": 0.411}, "Se": {"Vzz_1e21_V_per_m2": 13.2, "asymmetry": 0.0}}}, "structure": {"origin_choice": 2, "cell": {"a": 10.616}, "sites": [["Al", "8a", 0.125, 0.125, 0.125], ["Cr", "16d", 0.5, 0.5, 0.5], ["Se", "32e", 0.257, 0.257, 0.257]], "relaxed_in": "r²SCAN", "starting_structure": "a calculated one from the Alexandria database"}, "ground_state": {"method": "r²SCAN", "program": "dft", "energy_above_hull_meV_per_atom": 32, "magnetic_order": "ferromagnetic"}, "notes_on_the_results": {"notes": ["Among the atoms of Cr, Vzz lies along 4 different directions.", "By Löwdin's projections, Cr's d orbitals hold 4.73 electrons, and dxy + dx²−y² − (dxz + dyz)/2 − dz² is −0.02, with z along the axis of Vzz. These counts move charge from anions to cations, so they compare only between sites with like neighbours, and to about 0.03 electron. A positive imbalance makes Vzz more positive, but uneven p orbitals, which aren't counted, often outweigh it.", "At Se, a coarser mesh of k-points may change the gradient by up to a quarter, or by 0.04 × 10²¹ V/m² where it is small."]}, "run_times": {"this_property": ["r²SCAN single point with electric field gradients, 2 runs (14 atoms, spin-polarised): 16 s (7×7×7 k-mesh) and 32 s (9×9×9 k-mesh) on 16 vCPUs (AMD EPYC).", "r²SCAN single point (14 atoms, 7×7×7 k-mesh, spin-polarised): 24 s on 16 vCPUs (AMD EPYC).", "Together these used 19 vCPU-minutes."]}}